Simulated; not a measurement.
{"formula": "Hf6N", "space_group": "P-31m", "property": "orbital make-up of the electronic states", "method": {"name": "r²SCAN, with Löwdin's projections of the states", "program": "our DFT code", "known_error": "In our tests on 61 crystals, our DFT code and VASP agreed within 0.05 eV on a centre and 1 point on a share nine times in ten, but another choice of orbitals often changes a share by 10 to 60% of itself, and typically moves a centre by 0.1 eV, or by 0.3 for an early metal's d and 0.7 for a metal's p."}, "notes": ["Our DFT code projects the states on free atoms' orbitals, made orthogonal by Löwdin's method, and our own script averages over energy, so counts and shares are approximate.", "A shell's centre is the mean energy of the middle 80% of its filled states, over all its element's atoms, and its marks are the means around their 10% and 90% points. Its count includes its share of the bonds, so a formally empty shell has one too.", "What a shell has below the lowest energy that is counted, as in the 2s bands of N, O and F, is left out, so its count can be short.", "Energies are from the Fermi level, and states are counted down to −12 eV. A shell may have gaps between its marks, so its centre is a mean and needn't be a level. Weight in a distant band can pull a mark far out, and the centre too.", "Densities of states are of both spins, and are converged to about 5%, except beside narrow peaks and in dips. Those at the Fermi level are averaged over about 0.1 eV, so beside a steep edge they take in its tail.", "The rest of the states lies in shells that aren't named, such as most elements' outer s, or in no orbital, as between the atoms. Most metals' empty p shells aren't projected on, so their neighbours' counts and shares take in part of that weight.", "These states are calculated without spin–orbit coupling, which would split Hf 5d."], "caution": "The crystal's structure or ground state is in some doubt; see the notes after the results.", "structure": {"cell": {"a": 5.569, "c": 5.122}, "sites": [["Hf", "6k", 0.327, 0, 0.2535], ["N", "1a", 0, 0, 0]], "relaxed_in": "r²SCAN", "starting_structure": "a calculated one, made by putting other elements into a structure from the Materials Project or the Crystallography Open Database and relaxing it with the learned potential PET-OMat"}, "values": {"filled_shells": {"Hf 5d": {"electrons_per_atom": 2.9, "centre_eV": -1.69, "lower_mark_eV": -4.6, "upper_mark_eV": -0.4}, "N 2p": {"electrons_per_atom": 4.1, "centre_eV": -5.17, "lower_mark_eV": -6.1, "upper_mark_eV": -2.3}}, "states_at_the_fermi_level_per_eV_per_atom": 0.66, "mean_states_per_eV_per_atom_in_ranges_from_the_fermi_level": {"−1.5 to 0 eV": 0.93, "−0.3 to 0 eV": 0.58, "0 to 0.3 eV": 0.6, "0 to 1.5 eV": 0.82}, "shares_at_the_fermi_level_percent": {"Hf 5d": 90, "N 2p": 1, "the rest": 9}, "states_at_the_fermi_level_per_eV_per_atom_of_its_element": {"Hf 5d": 0.69, "N 2p": 0.066}}, "ground_state": {"method": "r²SCAN", "program": "our DFT code", "energy_above_hull_meV_per_atom": 11, "magnetic_order": "none"}, "notes_on_the_results": {"notes": ["Within 1.5 eV of the Fermi level the density of states, per eV and atom and averaged over about 0.1 eV, is highest (1.30) at the upper end of that range. Within 1.5 eV of the Fermi level it is lowest (0.52) at +0.30 eV.", "The remaining notes are on the crystal's structure and ground state.", "The crystal lies 11 meV per atom above another structure of this formula, one from OQMD in space group P-31c."]}, "run_times": {"this_property": ["Our DFT code, r²SCAN single point with density of states (7 atoms, 448 k-points, 2,548-point k-mesh for the density of states): 21 s on 16 vCPUs (AMD EPYC)."]}}